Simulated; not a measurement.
{"material": "amorphous Sn₇₇In₁₇Al₆ oxide", "family": "amorphous oxide semiconductors", "design": {"base": "Sn", "second": "Al", "second_percent": 6, "third": "In", "third_percent": 17, "fourth": null, "fourth_percent": 0}, "nominal_atomic_percent": {"Al": 2.08, "In": 5.89, "O": 65.34, "Sn": 26.69}, "method": "One cell of this glass, which learned potentials quenched from the melt and DFT then relaxed. One cell's values scatter about the glass's. Springs kept the hot anions from pairing. So fast a quench leaves more disorder than a real glass has, and the composition may really crystallise or unmix. VASP then calculated the cells in r²SCAN+rVV10 at one k-point, without spin. A cell counts as relaxed if no force is over 0.15 eV/Å. A learned potential proposes how the ions follow a strain or a field, and directions in which it slides are pinned. That can leave one cell's modulus a fifth too high. The moduli are Voigt's averages, an upper bound. Neighbours are counted within 1.32 times the cation's usual distance to its three nearest anions, and their means are over the cations. The mean bond length averages each kind of bond's median. The formation energy is from the elements' crystals and molecules, whose runs had their own cutoff and k-meshes, with no correction. The electrons' responses are plain r²SCAN's. ε∞ is from our DFT code, by perturbation theory on a 3×3×3 mesh, with the cells as VASP had relaxed them. The ions' part of κ is VASP's, with Born charges from a finite field at one k-point. The spectrum is VASP's, of independent electrons on a 3×3×3 mesh, with the empty bands raised by HSE06's shift. Tauc's line is fitted where α is 30,000 to 200,000 per cm, and no gap is given where it ends well below the cells' lowest transitions. The index is at 633 nm, from our DFT code's ε∞, with that spectrum's dispersion.", "check_against_measurements": {"summary": "Against measurements on dense films and bulk glasses of oxides and oxynitrides, this method's mean error, and its root-mean-square error in a change, were: density 1% low and 5% (45 cases); Young's modulus 18% low and 21% (29 cases); index 1% high and 3% (34 cases); dielectric constant κ 3% low and 37% (76 cases); Tauc gap 13% low and 23% (31 cases, and 1 with no value). Over amorphous materials of all sorts, they were 1% high and 2% for 50 bond lengths, and 1% high and 13% for 53 coordination numbers. No formation energy or thermal conductivity was compared. Those cases had ε∞ from VASP's finite field at one k-point, so the index and κ with our DFT code's ε∞ haven't been compared with measurements.", "properties": {"density": {"bar": "met", "least_change_taken_as_resolved": "12%"}, "Young's modulus": {"bar": "missed, with an error in a change of 21% (23% among films), against a bar of 11% and 64% for predicting no change", "least_change_taken_as_resolved": "26%"}, "refractive index": {"bar": "missed, with an error in a change of 4.1% among films, against a bar of 3.5% and 19% for predicting no change", "least_change_taken_as_resolved": "7%"}, "dielectric constant κ": {"bar": "missed, with an error in a change of 37% (45% among films), against a bar of 15% and 90% for predicting no change", "least_change_taken_as_resolved": "57%"}, "mean bond length": {"bar": "missed, with an error in a change of 2.7% among films, against a bar of 2% and 22% for predicting no change", "least_change_taken_as_resolved": "4%"}, "mean coordination number": {"bar": "missed, with an error in a change of 13% (15% among films), against a bar of 10% and 69% for predicting no change", "least_change_taken_as_resolved": "17%"}}}, "atoms_in_the_cell": {"Al": 2, "In": 6, "O": 66, "Sn": 27}, "density_g_per_cm3": 6.584, "youngs_modulus_gpa": 138.591, "mean_coordination": 5.857, "mean_bond_length_angstrom": 2.071, "formation_energy_ev_per_atom": -1.818, "static_dielectric_constant": 15.05, "refractive_index": 2.156, "bulk_modulus_gpa": 132.406, "shear_modulus_gpa": 52.277, "electronic_dielectric_constant": 4.384, "hse06_gap_between_levels_at_gamma_ev": 2.181, "failures": [], "structure_from_the_learned_potential": {"cubic_cell_side_angstrom": 10.815, "positions_angstrom": {"Al": [[10.772, 7.97, 3.924], [9.777, 0.197, 3.806]], "In": [[6.898, 0.117, 2.959], [8.151, 2.687, 5.4], [7.323, 7.766, 5.006], [4.988, 8.021, 8.196], [8.399, 7.665, 9.139], [4.361, 1.886, 2.225]], "O": [[2.736, 3.345, 4.743], [9.438, 0.779, 8.268], [3.743, 6.95, 6.752], [0.989, 5.246, 6.265], [1.58, 0.794, 5.556], [5.212, 0.637, 9.307], [1.577, 7.337, 0.232], [8.879, 8.922, 7.562], [8.745, 2.686, 0.849], [8.259, 4.508, 2.594], [8.731, 10.04, 2.641], [6.003, 4.15, 7.128], [8.733, 3.876, 6.941], [10.204, 8.541, 9.974], [8.394, 1.574, 3.651], [4.483, 1.941, 6.596], [7.241, 10.007, 5.015], [10.143, 3.434, 4.538], [2.587, 4.929, 0.78], [3.321, 9.544, 5.605], [4.815, 5.61, 4.511], [9.777, 3.628, 9.403], [7.178, 6.863, 2.787], [3.161, 1.62, 0.445], [9.765, 5.377, 0.43], [9.579, 6.329, 7.541], [9.433, 8.13, 5.109], [2.638, 0.67, 2.74], [0.487, 2.625, 7.004], [8.139, 10.547, 10.444], [1.257, 7.202, 8.18], [0.711, 9.551, 7.67], [2.397, 5.965, 3.581], [10.814, 1.316, 2.801], [6.236, 8.468, 9.909], [0.284, 9.777, 3.763], [5.313, 8.294, 4.618], [1.251, 7.867, 5.228], [0.523, 4.027, 2.219], [4.967, 3.898, 2.029], [10.482, 6.148, 3.713], [7.399, 2.563, 9.541], [4.116, 6.209, 9.34], [9.581, 0.384, 5.674], [7.084, 1.501, 6.842], [0.581, 2.359, 10.778], [1.902, 10.234, 10.787], [6.743, 7.303, 7.145], [6.091, 1.145, 1.299], [10.33, 7.966, 2.136], [5.928, 9.86, 7.296], [3.331, 4.112, 7.17], [3.372, 9.218, 9.012], [5.105, 0.624, 3.916], [5.975, 9.361, 1.589], [2.115, 1.137, 8.203], [1.275, 4.675, 9.017], [7.527, 5.663, 5.044], [6.243, 3.268, 4.453], [4.651, 3.331, 9.636], [6.551, 5.346, 0.546], [10.382, 0.211, 0.462], [2.831, 8.456, 3.11], [8.26, 7.626, 0.568], [4.53, 6.62, 1.349], [7.621, 5.695, 9.083]], "Sn": [[5.203, 10.191, 5.468], [3.463, 7.386, 4.82], [9.346, 1.556, 10.092], [2.656, 5.776, 7.995], [0.742, 4.333, 0.133], [9.638, 2.951, 2.641], [1.304, 0.976, 1.228], [10.542, 4.398, 7.643], [6.221, 10.488, 10.741], [8.094, 4.292, 10.439], [10.678, 7.884, 6.764], [6.372, 4.947, 3.298], [3.24, 0.388, 9.616], [4.657, 3.913, 5.59], [9.191, 6.284, 2.148], [4.546, 4.814, 0.102], [0.972, 4.641, 4.282], [6.289, 7.475, 0.989], [2.46, 2.355, 6.566], [9.45, 9.331, 0.871], [2.145, 10.218, 4.173], [7.528, 5.474, 7.057], [5.824, 2.44, 8.272], [1.389, 8.66, 9.561], [7.975, 10.537, 6.924], [2.594, 6.856, 1.776], [0.249, 0.579, 7.112]]}}, "structure_relaxed_by_dft": {"cubic_cell_side_angstrom": 10.806, "positions_angstrom": {"Al": [[10.761, 7.974, 3.917], [9.769, 0.192, 3.799]], "In": [[6.88, 0.111, 2.97], [8.144, 2.678, 5.397], [7.309, 7.772, 5.002], [4.982, 8.007, 8.194], [8.4, 7.642, 9.134], [4.35, 1.898, 2.235]], "O": [[2.744, 3.331, 4.721], [9.439, 0.771, 8.263], [3.737, 6.934, 6.745], [1.002, 5.232, 6.263], [1.582, 0.794, 5.54], [5.201, 0.641, 9.3], [1.584, 7.315, 0.224], [8.876, 8.902, 7.559], [8.724, 2.682, 0.85], [8.246, 4.504, 2.579], [8.72, 10.031, 2.63], [6.001, 4.132, 7.105], [8.723, 3.865, 6.937], [10.202, 8.529, 9.963], [8.387, 1.563, 3.65], [4.48, 1.891, 6.582], [7.231, 10.02, 5.023], [10.129, 3.436, 4.539], [2.587, 4.915, 0.788], [3.316, 9.546, 5.622], [4.821, 5.614, 4.511], [9.761, 3.618, 9.396], [7.171, 6.868, 2.789], [3.16, 1.628, 0.442], [9.756, 5.383, 0.422], [9.58, 6.318, 7.532], [9.423, 8.132, 5.101], [2.631, 0.673, 2.735], [0.488, 2.626, 6.989], [8.123, 10.545, 10.434], [1.262, 7.193, 8.173], [0.718, 9.547, 7.657], [2.4, 5.957, 3.587], [10.803, 1.318, 2.794], [6.221, 8.462, 9.908], [0.293, 9.774, 3.741], [5.305, 8.317, 4.64], [1.251, 7.867, 5.217], [0.51, 4.041, 2.219], [4.972, 3.904, 2.025], [10.473, 6.15, 3.71], [7.389, 2.552, 9.527], [4.113, 6.191, 9.327], [9.586, 0.367, 5.667], [7.084, 1.495, 6.841], [0.586, 2.37, 10.779], [1.902, 10.217, 10.795], [6.733, 7.293, 7.14], [6.077, 1.149, 1.303], [10.336, 7.964, 2.125], [5.939, 9.846, 7.316], [3.341, 4.087, 7.164], [3.373, 9.216, 9.008], [5.076, 0.628, 3.919], [5.968, 9.353, 1.603], [2.113, 1.14, 8.197], [1.274, 4.662, 9.009], [7.531, 5.659, 5.036], [6.236, 3.254, 4.437], [4.664, 3.332, 9.63], [6.543, 5.357, 0.538], [10.374, 0.216, 0.447], [2.84, 8.457, 3.101], [8.253, 7.625, 0.568], [4.516, 6.633, 1.34], [7.618, 5.675, 9.07]], "Sn": [[5.192, 10.233, 5.507], [3.471, 7.389, 4.819], [9.324, 1.557, 10.081], [2.651, 5.755, 7.98], [0.741, 4.343, 0.133], [9.623, 2.946, 2.639], [1.301, 0.977, 1.223], [10.529, 4.388, 7.638], [6.205, 10.482, 10.74], [8.077, 4.281, 10.434], [10.677, 7.88, 6.758], [6.371, 4.946, 3.295], [3.231, 0.394, 9.615], [4.654, 3.901, 5.571], [9.184, 6.286, 2.144], [4.537, 4.811, 0.106], [0.969, 4.637, 4.279], [6.28, 7.475, 0.986], [2.46, 2.347, 6.548], [9.445, 9.326, 0.863], [2.156, 10.208, 4.168], [7.522, 5.467, 7.044], [5.816, 2.432, 8.259], [1.394, 8.651, 9.553], [7.982, 10.524, 6.926], [2.584, 6.849, 1.787], [0.259, 0.582, 7.103]]}}, "run_times": ["r²SCAN response to a field in our DFT code, 4 runs (101 atoms): 26 to 34 s each on one H100."]}